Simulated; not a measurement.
{"formula": "Y2PdPt", "space_group": "P2_1/m", "property": "orbital make-up of the electronic states", "method": {"name": "r²SCAN, with Löwdin's projections of the states", "program": "our DFT code", "known_error": "In our tests on 61 crystals, our DFT code and VASP agreed within 0.05 eV on a centre and 1 point on a share nine times in ten, but another choice of orbitals often changes a share by 10 to 60% of itself, and typically moves a centre by 0.1 eV, or by 0.3 for an early metal's d and 0.7 for a metal's p."}, "notes": ["Our DFT code projects the states on free atoms' orbitals, made orthogonal by Löwdin's method, and our own script averages over energy, so counts and shares are approximate.", "A shell's centre is the mean energy of the middle 80% of its filled states, over all its element's atoms, and its marks are the means around their 10% and 90% points. Its count includes its share of the bonds, so a formally empty shell has one too.", "Energies are from the Fermi level, and states are counted down to −12 eV, or −17 for Y 4d. A shell may have gaps between its marks, so its centre is a mean and needn't be a level. Weight in a distant band can pull a mark far out, and the centre too.", "Densities of states are of both spins, and are converged to about 5%, except beside narrow peaks and in dips. Those at the Fermi level are averaged over about 0.1 eV, so beside a steep edge they take in its tail.", "The rest of the states lies in shells that aren't named, such as most elements' outer s, or in no orbital, as between the atoms. Most metals' empty p shells aren't projected on, so their neighbours' counts and shares take in part of that weight.", "The d shell of Y is wide enough to take in part of the neighbours' states, so its weight in the filled states and at the Fermi level can be too high.", "These states are calculated without spin–orbit coupling, which would split Pt 5d."], "values": {"filled_shells": {"Y 4d": {"electrons_per_atom": 1.9, "centre_eV": -2.49, "lower_mark_eV": -4.6, "upper_mark_eV": -0.3}, "Pd 4d": {"electrons_per_atom": 9.3, "centre_eV": -3.32, "lower_mark_eV": -4.2, "upper_mark_eV": -2.4}, "Pt 5d": {"electrons_per_atom": 9.0, "centre_eV": -3.52, "lower_mark_eV": -4.6, "upper_mark_eV": -2.4}}, "states_at_the_fermi_level_per_eV_per_atom": 0.6, "mean_states_per_eV_per_atom_in_ranges_from_the_fermi_level": {"−1.5 to 0 eV": 0.39, "−0.3 to 0 eV": 0.55, "0 to 0.3 eV": 0.61, "0 to 1.5 eV": 0.69}, "shares_at_the_fermi_level_percent": {"Y 4d": 65, "Pt 5d": 4, "Pd 4d": 4, "the rest": 26}, "states_at_the_fermi_level_per_eV_per_atom_of_its_element": {"Y 4d": 0.78, "Pd 4d": 0.1, "Pt 5d": 0.1}}, "structure": {"cell": {"a": 5.553, "b": 4.543, "c": 7.028, "beta": 89.98}, "sites": [["Y", "2e", 0.143, 0.25, 0.1786], ["Y", "2e", 0.3592, 0.25, 0.6881], ["Pd", "2e", 0.8505, 0.25, 0.539], ["Pt", "2e", 0.6566, 0.25, 0.044]], "relaxed_in": "r²SCAN", "starting_structure": "a calculated one from the Open Quantum Materials Database"}, "ground_state": {"method": "r²SCAN", "program": "our DFT code", "energy_above_hull_meV_per_atom": 1, "magnetic_order": "none"}, "notes_on_the_results": {"notes": ["Within 1.5 eV of the Fermi level the density of states, per eV and atom and averaged over about 0.1 eV, is highest (0.94) at +0.90 eV. It stays above half of that from −0.53 to +1.38 eV. Within 1.5 eV of the Fermi level it is lowest (0.16) at −1.20 eV."]}, "run_times": {"this_property": ["Our DFT code, r²SCAN single point with density of states (8 atoms, 280 k-points, 1,800-point k-mesh for the density of states): 29 s on 16 vCPUs (AMD EPYC)."]}}